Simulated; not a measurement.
{"formula": "Ca5PtAg4", "space_group": "P4/mmm", "property": "optical response and colour of a metal", "method": {"name": "r²SCAN", "program": "dft", "known_error": "In our tests on 21 metals, its reflectance near 633 nm missed the measured one by 4 percentage points in the median, but by 19 to 28 in copper, TiN and AuAl₂, and in an earlier test by 38 in VN."}, "notes": ["The spectrum is that of independent particles, without local fields or spin–orbit coupling. The free electrons' damping isn't calculated, but taken as 0.1 eV. The transitions between bands are smeared by 0.1 eV, and their lifetimes, which would smooth peaks and dips, are left out.", "A reflectance is a flat surface's at normal incidence, and the colour is that of its mirror reflection in daylight. They and ε are means over polarisations. The film is free-standing and has that mean ε, and the sunlight is AM1.5G. The sphere is far smaller than the wavelength, and a value for a range is a mean over photon energy.", "r²SCAN puts the filled d bands of Ag too high, so any transitions from them begin too low, in a true metal by some tenths of an eV.", "The lowest plasmon is taken as the first energy at which ε₁ rises through zero with an ε₂ under 2, or under 5 if that zero is sharp. The strongest peak of energy loss can lie far higher. Over 8 eV ε₁ often grazes zero, so the plasmon can be many eV wide, and another zero could have counted. Its energy hasn't been tested against measurement."], "structure": {"cell": {"a": 3.625, "c": 18.282}, "sites": [["Ca", "1a", 0, 0, 0], ["Ca", "2g", 0, 0, 0.2045], ["Ca", "2g", 0, 0, 0.411], ["Pt", "1d", 0.5, 0.5, 0.5], ["Ag", "2h", 0.5, 0.5, 0.1021], ["Ag", "2h", 0.5, 0.5, 0.3071]], "relaxed_in": "r²SCAN", "starting_structure": "a calculated one from the Alexandria database"}, "values": {"unscreened_plasma_energy_of_free_electrons_eV": 5.57, "polarisation_of_plasmon_and_onset": "none, as they are those of the mean ε", "lowest_plasmon_eV": 10.44, "interband_onset_eV": null, "reflectance_percent": {"450 nm": 54, "550 nm": 69, "633 nm": 72, "650 nm": 71}, "permittivity_at_633_nm": {"ε1": -11, "ε2": 9.5}, "interband_ε2": {"0.5 eV": 13, "0.75 eV": 5.5, "1 eV": 6.2, "1.25 eV": 11, "1.5 eV": 16, "2 eV": 8.3, "3 eV": 4.0, "5 eV": 3.4}, "plasmonic_quality_−ε1/ε2_at_633_nm": 1.2, "colour_CIELAB": {"L*": 86, "a*": -2, "b*": 13, "C*": 13}, "sunlight_absorbed_by_an_opaque_piece_percent": 31, "daylight_through_a_10_nm_film_percent": 48, "width_of_hyperbolic_range_eV": 0.0, "absorption_of_a_small_sphere_in_water_um2_per_um3": {"400 to 700 nm": 44, "700 to 1350 nm": 6.8}, "mean_interband_ε2_from_800_to_2500_nm": 9.4}, "ground_state": {"method": "r²SCAN", "program": "dft", "energy_above_hull_meV_per_atom": 36, "magnetic_order": "none"}, "notes_on_the_results": {"notes": ["The free electrons' plasma energy is 5.57 eV (5.6 across c and 5.5 along c). The mean ε₁ first rises through zero at 4.08 eV, but with an ε₂ of 2.9 that is too damped to count as a plasmon. With such a loss a zero counts only if its width is under a fifth of its energy, and this one's width is 1.96 eV. The lowest zero that is sharp, or has little loss, is the plasmon at 10.44 eV.", "Up to 8 eV, the mean ε₂ of the transitions between bands has local peaks of 17 at 1.5 eV and 4.3 at 6.1 eV. It is already over 1 at 0.3 eV, the lowest energy that is looked at, so no onset is given. A clear window, in which it stays under 1 just above the plasmon, is looked for only where the plasmon lies under 5 eV.", "Between 0.5 and 5 eV, a small sphere of it in water absorbs with its most prominent peak at 3.60 eV, where its cross-section for each volume is 81 μm² per μm³ and ε is −1.4 + 3.4i. The sphere's plasmon needs ε₁ near −3.5 and a small ε₂.", "From 7.45 eV to 7.84 eV, ε₁ is negative for one polarisation and positive for another, and that is the widest of several such stretches. But to count as hyperbolic it has to be larger in size than ε₂ in both, and no such range is 0.05 eV wide. Within that stretch it comes nearest at 7.52 eV, where ε is −0.35 + 3.1i across c and 0.30 + 2.9i along c."]}, "run_times": {"this_property": ["r²SCAN single point with independent-particle optics (10 atoms, 288 k-points, 173 bands, k·p interpolation between the k-points): 2.4 min on 4 vCPUs (AMD EPYC)."]}}